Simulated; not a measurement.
{"formula": "Li2CuPdCl6", "space_group": "P1", "property": "refractive index and optical absorption", "method": {"name": "r²SCAN by independent particles, moved to HSE06's gap, without excitons, local fields, phonons or spin–orbit coupling", "program": "dft", "known_error": "We have no test on magnets, and in our tests on 54 other crystals with direct gaps over 1.2 eV, it missed the refractive index measured below the gap by 3% on average."}, "notes": ["The onsets share the error of HSE06's gap. In our tests on 44 magnetic insulators of 3d metals, HSE06 missed the measured gap, mostly an edge of absorption, by 0.7 eV on average, and was usually too wide.", "The remaining notes are on the crystal's structure and ground state.", "r²SCAN binds monovalent Cu in halides too weakly against divalent Cu and the metal, by 0.3 to 0.5 eV for each Cu atom in our tests against measurement. So it makes the real CuCl, CuBr and CuI unstable, and halides with less Cu too stable.", "r²SCAN can choose the wrong magnetic order, or give one to a crystal that really has none."], "caution": "Some of these results are doubtful; see the notes after them.", "structure": {"cell": {"a": 6.201, "b": 6.305, "c": 6.848, "alpha": 73.52, "beta": 61.15, "gamma": 62.37}, "sites": [["Li", "1a", 0, 0, 0], ["Li", "1a", 0.4185, 0.5362, 0.4756], ["Cu", "1a", 0.1043, 0.2306, 0.4396], ["Pd", "1a", 0.6237, 0.7388, 0.9303], ["Cl", "1a", -0.0079, 0.842, 0.7109], ["Cl", "1a", 0.2583, 0.6385, 0.1645], ["Cl", "1a", 0.2998, 0.1899, 0.6568], ["Cl", "1a", 0.5291, 0.9531, 0.2076], ["Cl", "1a", 0.7047, 0.5256, 0.6586], ["Cl", "1a", 0.8922, 0.2924, 0.2297]], "relaxed_in": "r²SCAN", "starting_structure": "a calculated one from the Alexandria database"}, "values": {"refractive_index_at_long_wavelengths": 2.1, "electronic_permittivity": 4.39, "refractive_index_at_589_nm": 2.66, "refractive_index_at_589_nm_by_polarisation": {"at 36° from b": 2.2, "at 54° from b": 2.53, "at 31° from c": 3.17}, "birefringence_at_long_wavelengths": 0.288, "birefringence_at_589_nm": 0.975, "abbe_number": null, "onset_of_direct_absorption_at_1_per_μm_eV": 2.1, "onset_above_band_gap_eV": 0.05, "onset_of_direct_absorption_at_10_per_μm_eV": 2.21, "direct_absorption_at_589_nm_per_μm": 1.2, "efficiency_of_an_ideal_solar_cell_0.5_μm_thick_by_direct_absorption_percent": 20.4}, "ground_state": {"method": "r²SCAN", "program": "dft", "energy_above_hull_meV_per_atom": 51, "magnetic_order": "antiferromagnetic"}, "notes_on_the_results": {"notes": ["Every transition is moved up by 1.40 eV, which makes the least direct gap 2.05 eV, as in HSE06. That is also its band gap, to within 0.02 eV.", "The transition across r²SCAN's least direct gap is forbidden or nearly so: its Kane energy 2|p|²/m is under 0.01 eV. No transition at that point up to 3.0 eV higher has a mean Kane energy of 1 eV.", "Some polarisation reaches 1 per μm at 2.07 eV, and at 2.22 eV all of them do, a spread of 0.15 eV. The first polarisation lies at 36° from a and the last at 51° from c, 89° apart.", "Up to 9 eV, the mean ε₂, smoothed by 0.1 eV, has peaks of 3.3 at 2.3 eV, 2.7 at 4.4 eV and 2.8 at 5.5 eV.", "Light of 589 nm lies above the direct gap, so the index there is the real part of a complex one, which we haven't tested and which can change fast with the wavelength. The mean index doesn't rise from 656 nm to 486, where it is 2.36 and 2.10, so it has no Abbe number.", "Sunlight (AM1.5G) offers 13.7 mA/cm² above the band gap of 2.04 eV, of which a film 500 nm thick on a mirror, with no reflection at its front, absorbs 12.7. With only the radiative loss of a perfect absorber with that gap, a film's efficiency would be 20.4%. That is as uncertain as the absorption near the edge.", "The shift exceeds the gap that it corrects, so the strength of the absorption near the edge is uncertain. Where that absorption is strong, the index is uncertain too, even at long wavelengths. In a magnet one shift for all transitions is crude, and those within an ion's own shell, which colour many such crystals, are missing.", "The remaining notes are on the crystal's structure and ground state.", "The crystal's relaxation moved far from the starting structure.", "Without a U, the gap in r²SCAN of a compound with moments on an open d shell can be several times too narrow."]}, "run_times": {"this_property": ["HSE06 single point with band energies (20 atoms, 18 k-points, bands at 6 k-points, spin-polarised): 80 s on 16 vCPUs (Intel Xeon).", "r²SCAN single point with independent-particle optics (20 atoms, 105 k-points, 174 bands, k·p interpolation between the k-points, spin-polarised): 2.5 min on 16 vCPUs (Intel Xeon).", "r²SCAN single point with independent-particle optics (20 atoms, 105 k-points, 1 k-point for the optics, 39 empty bands, spin-polarised): 4.2 min on 16 vCPUs (Intel Xeon).", "Together these used 2.1 vCPU-hours."]}}